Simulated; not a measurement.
{"formula": "C15H17NO", "space_group": "P2_1", "property": "orbital make-up of the electronic states", "method": {"name": "r²SCAN+rVV10, with Löwdin's projections of the states", "program": "our DFT code", "known_error": "In our tests on 61 crystals, our DFT code and VASP agreed within 0.05 eV on a centre and 1 point on a share nine times in ten, but another choice of orbitals often changes a share by 10 to 60% of itself, and typically moves a centre by 0.1 eV, or by 0.3 for an early metal's d and 0.7 for a metal's p."}, "notes": ["Our DFT code projects the states on free atoms' orbitals, made orthogonal by Löwdin's method, and our own script averages over energy, so counts and shares are approximate.", "A shell's centre is the mean energy of the middle 80% of its filled states, over all its element's atoms, and its marks are the means around their 10% and 90% points. Its count includes its share of the bonds, so a formally empty shell has one too.", "Energies are from the valence-band top, and states are counted down to −12 eV. A shell may have gaps between its marks, so its centre is a mean and needn't be a level. Weight in a distant band can pull a mark far out, and the centre too.", "The shares of the highest filled and the lowest empty state are means over any states that are degenerate with them. Those within 0.3 eV can differ, since a flatter band nearby can outweigh that state.", "The rest of the states lies in shells that aren't named, such as most elements' outer s, or in no orbital, as between the atoms.", "The remaining notes are on the crystal's structure and ground state.", "In a crystal of molecules, the gap in r²SCAN+rVV10 was typically 35 to 45% narrower than by G₀W₀ in our tests."], "caution": "Some of these results are doubtful; see the notes after them.", "values": {"filled_shells": {"C 2p": {"electrons_per_atom": 2.9, "centre_eV": -4.26, "lower_mark_eV": -8.7, "upper_mark_eV": -1.1}, "H 1s": {"electrons_per_atom": 0.8, "centre_eV": -5.41, "lower_mark_eV": -11.0, "upper_mark_eV": -2.3}, "O 2p": {"electrons_per_atom": 4.6, "centre_eV": -3.14, "lower_mark_eV": -6.4, "upper_mark_eV": -0.3}, "N 2p": {"electrons_per_atom": 3.5, "centre_eV": -4.69, "lower_mark_eV": -10.4, "upper_mark_eV": -0.5}}, "shares_within_0.3_eV_of_the_valence_band_top_percent": {"C 2p": 57, "O 2p": 32, "N 2p": 6, "H 1s": 1, "the rest": 2}, "shares_within_0.3_eV_of_the_conduction_band_bottom_percent": {"C 2p": 82, "O 2p": 4, "H 1s": 3, "N 2p": 1, "the rest": 10}, "shares_of_the_highest_filled_state_percent": {"C 2p": 60, "O 2p": 31, "N 2p": 6, "H 1s": 1, "the rest": 2}, "shares_of_the_lowest_empty_state_percent": {"C 2p": 83, "H 1s": 3, "O 2p": 3, "N 2p": 1, "the rest": 10}}, "structure": {"cell": {"a": 8.413, "b": 5.717, "c": 13.063, "beta": 108.82}, "sites": [["C", "2a", 0.0099, -0.0092, 0.3972], ["C", "2a", 0.0315, 0.9908, 0.2857], ["C", "2a", 0.0894, 0.8008, 0.7834], ["C", "2a", 0.136, 0.3794, 0.0363], ["C", "2a", 0.1529, 0.549, 0.642], ["C", "2a", 0.1563, 0.5637, 0.7586], ["C", "2a", 0.2255, 0.3518, 0.2866], ["C", "2a", 0.2577, 0.457, 0.3877], ["C", "2a", 0.2944, 0.0101, 0.1139], ["C", "2a", 0.301, 0.2785, 0.1127], ["C", "2a", 0.3374, 0.376, 0.227], ["C", "2a", 0.404, 0.5832, 0.4344], ["C", "2a", 0.4365, 0.3493, 0.0642], ["C", "2a", 0.4857, 0.5, 0.2774], ["C", "2a", 0.4811, 0.1016, 0.6212], ["H", "2a", 0.0293, 0.35, 0.0643], ["H", "2a", 0.081, 0.8378, 0.2568], ["H", "2a", 0.0971, 0.9627, 0.4778], ["H", "2a", 0.109, 0.2981, 0.9568], ["H", "2a", 0.1486, 0.5678, 0.0277], ["H", "2a", 0.1644, 0.4379, 0.4284], ["H", "2a", 0.1899, 0.9449, 0.1376], ["H", "2a", 0.2487, 0.4685, 0.8226], ["H", "2a", 0.2497, 0.588, 0.6063], ["H", "2a", 0.2796, 0.9447, 0.0327], ["H", "2a", 0.3649, 0.1972, 0.586], ["H", "2a", 0.4106, 0.9384, 0.1697], ["H", "2a", 0.3992, 0.2854, 0.9811], ["H", "2a", 0.4294, 0.6651, 0.5129], ["H", "2a", 0.422, 0.0205, 0.7637], ["H", "2a", 0.4488, 0.5389, 0.0623], ["H", "2a", 0.4404, 0.7765, 0.8925], ["O", "2a", 0.1486, 0.9917, 0.8139], ["N", "2a", 0.0735, 0.2212, 0.2479]], "relaxed_in": "r²SCAN+rVV10", "starting_structure": "a measured one from the Crystallography Open Database"}, "ground_state": {"method": "r²SCAN+rVV10", "program": "our DFT code", "energy_above_hull_meV_per_atom": 217, "magnetic_order": "none"}, "notes_on_the_results": {"notes": ["What a shell has below the lowest energy that is counted, as in the 2s bands of N, O and F, is left out, so its count can be short. That limit may run through a band here, so the marks and centres of H 1s and N 2p may depend on it."]}, "run_times": {"this_property": ["Our DFT code, r²SCAN+rVV10 single point with density of states (68 atoms, 60 k-points, 350-point k-mesh for the density of states): 5.4 min on 16 vCPUs (Intel Xeon)."]}}